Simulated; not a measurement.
{"formula": "Sr3Ga8Al3", "space_group": "Immm", "property": "orbital make-up of the electronic states", "method": {"name": "r²SCAN, with Löwdin's projections of the states", "program": "our DFT code", "known_error": "In our tests on 61 crystals, our DFT code and VASP agreed within 0.05 eV on a centre and 1 point on a share nine times in ten, but another choice of orbitals often changes a share by 10 to 60% of itself, and typically moves a centre by 0.1 eV, or by 0.3 for an early metal's d and 0.7 for a metal's p."}, "notes": ["Our DFT code projects the states on free atoms' orbitals, made orthogonal by Löwdin's method, and our own script averages over energy, so counts and shares are approximate.", "A shell's centre is the mean energy of the middle 80% of its filled states, over all its element's atoms, and its marks are the means around their 10% and 90% points. Its count includes its share of the bonds, so a formally empty shell has one too.", "Energies are from the Fermi level, and states are counted down to −17 eV. A shell may have gaps between its marks, so its centre is a mean and needn't be a level. Weight in a distant band can pull a mark far out, and the centre too.", "Densities of states are of both spins, and are converged to about 5%, except beside narrow peaks and in dips. Those at the Fermi level are averaged over about 0.1 eV, so beside a steep edge they take in its tail.", "The rest of the states lies in shells that aren't named, such as most elements' outer s, or in no orbital, as between the atoms. Most metals' empty p shells aren't projected on, so their neighbours' counts and shares take in part of that weight.", "The empty d shell of Sr is projected on for the shares, and not for the counts.", "The d shell of Sr is wide enough to take in part of the neighbours' states, so its weight at the Fermi level can be too high."], "values": {"filled_shells": {"Ga 4s": {"electrons_per_atom": 1.2, "centre_eV": -6.41, "lower_mark_eV": -9.5, "upper_mark_eV": -2.0}, "Ga 4p": {"electrons_per_atom": 2.3, "centre_eV": -3.16, "lower_mark_eV": -7.6, "upper_mark_eV": -0.7}, "Al 3p": {"electrons_per_atom": 2.1, "centre_eV": -3.46, "lower_mark_eV": -8.0, "upper_mark_eV": -0.7}}, "states_at_the_fermi_level_per_eV_per_atom": 0.34, "mean_states_per_eV_per_atom_in_ranges_from_the_fermi_level": {"−1.5 to 0 eV": 0.36, "−0.3 to 0 eV": 0.37, "0 to 0.3 eV": 0.29, "0 to 1.5 eV": 0.35}, "shares_at_the_fermi_level_percent": {"Ga 4p": 42, "Sr 4d": 22, "Al 3p": 15, "Ga 4s": 10, "the rest": 11}, "states_at_the_fermi_level_per_eV_per_atom_of_its_element": {"Sr 4d": 0.35, "Ga 4s": 0.06, "Ga 4p": 0.25, "Al 3p": 0.25}}, "structure": {"cell": {"a": 4.405, "b": 9.971, "c": 13.301}, "sites": [["Sr", "2a", 0, 0, 0], ["Sr", "4i", 0, 0, 0.3067], ["Ga", "8l", 0, 0.279, 0.1435], ["Ga", "8l", 0, 0.3667, 0.3401], ["Al", "2d", 0.5, 0, 0.5], ["Al", "4h", 0, 0.2083, 0.5]], "relaxed_in": "r²SCAN", "starting_structure": "a calculated one from the Alexandria database"}, "ground_state": {"method": "r²SCAN", "program": "our DFT code", "energy_above_hull_meV_per_atom": 95, "magnetic_order": "none"}, "notes_on_the_results": {"notes": ["Within 1.5 eV of the Fermi level the density of states, per eV and atom and averaged over about 0.1 eV, is highest (0.48) at the lower end of that range. Within 1.5 eV of the Fermi level it is lowest (0.27) at +0.30 eV."]}, "run_times": {"this_property": ["Our DFT code, r²SCAN single point with density of states, 2 runs (14 atoms, 9×9×9 k-mesh, 16×16×16 k-mesh for the density of states): 1.8 to 2.0 min each on 16 vCPUs (AMD EPYC).", "Of these, the runs added for the analysis of the shells (methods run: r²SCAN) used 32 vCPU-minutes.", "Of these, the runs added for the analysis of the Fermi level (methods run: r²SCAN) used 28 vCPU-minutes.", "A calculation may also rest on runs that weren't added for it."]}}